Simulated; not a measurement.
{"material": "amorphous Hf₆₅Ti₃₅ oxide", "nominal_atomic_percent": {"Hf": 21.67, "O": 66.67, "Ti": 11.67}, "how_its_cells_were_made": "The learned potential PET-MAD-S 1.6 cooled 6 melts of about 102 atoms (starting temperature 4000 to 4400 K) at 88 to 96 K/ps, with its pressure corrected to DFT's, to 45% of their starting temperature, and then to 300 K in a few ps. VASP, in r²SCAN+rVV10 without spin, then relaxed each glass's atoms and volume at 0 K. Springs kept the hot anions from pairing. So fast a quench leaves more disorder than a real glass has, and the composition may really crystallise or unmix.", "cell": "Number 1 of 6. One cell's values scatter about the glass's.", "atoms_in_the_cell": {"Hf": 22, "O": 68, "Ti": 12}, "structure": {"method": "A learned potential's quench, last relaxed in r²SCAN+rVV10 by our DFT code.", "cubic_cell_side_angstrom": 10.712, "positions_angstrom": {"Hf": [[1.74, 10.7, 9.31], [4.22, 6.42, 5.28], [4.69, 1.23, 4.0], [1.95, 5.49, 2.06], [10.14, 3.53, 3.25], [3.82, 8.1, 2.63], [6.42, 9.41, 0.25], [8.84, 6.34, 1.05], [3.55, 7.68, 9.98], [2.64, 2.73, 0.89], [1.42, 0.44, 2.97], [0.12, 0.96, 5.86], [9.68, 8.88, 9.78], [6.21, 3.99, 6.83], [8.59, 9.55, 3.1], [9.17, 6.13, 4.95], [7.45, 0.67, 5.65], [5.58, 4.24, 1.24], [0.46, 5.49, 9.54], [5.0, 9.87, 7.72], [6.5, 6.47, 9.08], [8.47, 0.81, 8.58]], "O": [[10.55, 4.95, 7.65], [3.15, 1.48, 2.65], [4.72, 8.4, 0.83], [5.18, 5.83, 7.3], [0.24, 6.3, 0.89], [7.77, 4.74, 5.43], [0.01, 4.82, 4.89], [5.51, 8.29, 9.07], [6.14, 0.46, 1.25], [3.13, 9.29, 8.79], [5.28, 0.07, 5.69], [4.53, 9.92, 3.46], [8.88, 0.6, 1.71], [6.89, 5.38, 0.1], [8.2, 2.83, 3.47], [8.9, 7.82, 4.0], [10.71, 7.78, 5.76], [2.59, 7.21, 1.02], [9.88, 3.08, 1.33], [6.39, 2.42, 5.51], [4.88, 8.27, 6.35], [1.46, 0.73, 7.46], [1.02, 9.09, 10.54], [6.8, 2.32, 8.75], [2.8, 1.49, 9.94], [9.34, 10.42, 5.06], [2.17, 3.8, 8.03], [7.34, 9.24, 5.26], [8.29, 7.12, 6.6], [7.02, 0.44, 3.65], [5.23, 4.63, 5.08], [4.63, 2.8, 0.05], [9.03, 1.57, 6.75], [10.37, 7.23, 9.09], [9.41, 9.62, 7.75], [4.62, 5.88, 9.75], [1.64, 4.24, 0.04], [1.34, 3.7, 2.62], [3.65, 4.42, 1.61], [5.38, 7.5, 3.91], [4.03, 0.94, 7.76], [7.38, 4.79, 8.32], [7.2, 8.77, 1.96], [6.95, 10.63, 7.5], [4.52, 3.38, 7.88], [2.7, 5.57, 6.39], [1.1, 2.74, 6.08], [1.02, 1.2, 1.08], [10.69, 9.57, 2.86], [9.16, 5.41, 2.86], [9.57, 8.3, 1.13], [2.81, 8.06, 4.82], [7.84, 7.62, 10.13], [8.03, 10.22, 10.03], [10.4, 0.29, 9.6], [2.24, 9.36, 2.36], [3.51, 2.1, 5.39], [9.2, 2.42, 9.67], [5.67, 2.7, 2.85], [0.94, 7.14, 3.12], [7.21, 2.98, 0.71], [5.35, 0.08, 9.62], [1.42, 10.38, 4.9], [3.35, 6.16, 3.4], [9.29, 4.97, 10.3], [6.49, 5.19, 2.73], [0.07, 1.69, 3.94], [2.31, 6.36, 8.96]], "Ti": [[6.76, 3.97, 4.0], [2.83, 2.2, 7.03], [1.15, 8.47, 4.47], [7.22, 1.56, 2.07], [1.04, 4.53, 6.46], [3.52, 5.13, 8.15], [5.58, 9.08, 4.83], [4.97, 1.8, 9.26], [0.75, 8.24, 1.53], [7.92, 3.74, 9.87], [9.99, 1.53, 0.54], [9.05, 8.67, 6.21]]}}, "density": {"method": "The volume that VASP's r²SCAN+rVV10 gave after the learned potential's quench.", "known_error": "It was 4% from the measured density (root mean square) in 45 oxide glasses and dense films.", "g_per_cm3": 7.55}, "thermal_conductivity": {"method": "Calculated by the harmonic theory of Allen and Feldman, in r²SCAN+rVV10 without spin, by our plane-wave PAW DFT code. That relaxed the cell's atoms again at its volume, to 0.003 eV/Å, and found its force constants by perturbation theory, at 500 eV and Γ. They were interpolated to 4×4×4 wavevectors, with the long-ranged forces of the Born charges. A mode's diffusivity sums its couplings to the others by the heat flux, and we gave that sum's delta function a Gaussian's standard deviation of 1.2 meV, which is four spacings of the lower half of the modes. The modes have Bose–Einstein statistics, and the structure is frozen at every temperature. Anharmonicity, the long free paths of sound waves, any electrons' heat and a film's interfaces are left out.", "known_error": "It usually reads low, and it failed its check on films. For about 55 bulk oxide glasses at room temperature, it gave a median 0.8 of the measured value, and 0.65 to 1.1 for eight in ten. About a quarter of those were measured as diffusivities, which we multiplied by our own heat capacities. For 19 oxide and nitride films the median was 0.8 too, but that range was 0.5 to 1.6, and it predicted the changes between one laboratory's films no better than assuming none. In–Zn and In–Ga–Zn oxides read 0.45 to 0.75, and no oxide of Hf or Zr could be checked. Other temperatures are nearly unchecked, and the cold values can be much lower still, as Si₃N₄'s was at 100 K.", "at_300_k_w_per_m_k": 0.838, "along_x_y_and_z_at_300_k_w_per_m_k": [0.82, 0.864, 0.829], "by_temperature_w_per_m_k": {"100 K": 0.375, "150 K": 0.539, "200 K": 0.669, "250 K": 0.766, "300 K": 0.838, "400 K": 0.93, "500 K": 0.982, "600 K": 1.01}}, "dielectric_response": {"method": "Perturbation theory in r²SCAN+rVV10 by our DFT code, on a shifted 2×2×2 mesh, with the ions' part from the harmonic modes at Γ. One soft mode can dominate that part in a cell.", "known_error": "These weren't themselves checked against measurements. In 356 oxide cells both constants were a median 2% above those of a method in VASP, whose static constant erred by about 25% against measured oxides. That one was 1.6 to 1.8 times too high for five of nine films with much La or Zr, and only 0.4 to 0.6 of the four highest measured constants, those of Nb₂O₅, SrTa₂O₆, LaLuO₃ and a bismuth borate.", "electronic_dielectric_constant": 4.68, "static_dielectric_constant": 21.5, "mean_born_charges_e": {"Hf": 5.21, "O": -2.5, "Ti": 4.64}}, "run_times": ["r²SCAN+rVV10 relaxation, perturbation theory with a field and Allen–Feldman sums in our DFT code (102 atoms): 909 s on 16 vCPUs (AMD EPYC)."]}